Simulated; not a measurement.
{"formula": "AgSnF5", "space_group": "C2/c", "property": "band gap under pressure", "method": {"name": "r²SCAN, from cells of slightly less and more volume with the shape and atoms relaxed, at 0 K", "program": "dft", "known_error": "In our tests of r²SCAN on nine mostly stiff crystals without moments, the gap's dE/d ln V was on average 1.0 eV from the measured one and its dE/dP 7 meV per GPa, though a soft crystal's error per GPa can be many times that."}, "notes": ["The slopes leave out spin–orbit coupling, which can change them.", "The remaining notes are on the crystal's structure and ground state.", "r²SCAN puts Cu's and Ag's filled d levels too high, so such a compound's gap is typically 1 to 2 eV too narrow, and can close."], "caution": "Some of these results are doubtful; see the notes after them.", "values": {"gap_slope_with_pressure_meV_per_GPa": 188, "gap_slope_with_log_volume_eV": -1.4, "least_direct_gap_slope_with_log_volume_eV": -1.4, "hydrostatic_bulk_modulus_GPa": 7.4}, "structure": {"cell": {"a": 9.198, "b": 6.723, "c": 8.168, "beta": 113.83}, "sites": [["Ag", "4e", 0, 0.4852, 0.25], ["Sn", "4a", 0, 0, 0], ["F", "4e", 0, 0.0305, 0.25], ["F", "8f", 0.0453, 0.2842, 1.003], ["F", "8f", 0.2248, 0.0605, 0.6089]], "relaxed_in": "r²SCAN", "starting_structure": "a calculated one from the Alexandria database"}, "ground_state": {"method": "r²SCAN", "program": "dft", "energy_above_hull_meV_per_atom": 2, "band_gap_eV": 1.84, "band_gap_with_spin_orbit_eV": 1.76, "magnetic_order": "none"}, "notes_on_the_results": {"notes": ["With 2% less and more volume (steps of 0.02 in ln V), and the shape and atoms relaxed, the pressure changes by +0.17 and −0.12 GPa, which is a bulk modulus of 7.4 GPa. Each 1% of volume changes a by 0.62%, b by 0.46% and c by 0.08%, and the angles too.", "The r²SCAN gap changes by +27 meV when squeezed and by −29 meV when stretched, so dE/d ln V is −1.40 eV and dE/dP is 188.0 meV per GPa.", "The gap stays direct, so the least direct gap has nearly the same slope.", "Its elastic constants didn't settle whether the structure is mechanically stable, and these results are for it with its symmetry kept."]}, "run_times": {"this_property": ["r²SCAN relaxation in a fixed cell, 7 runs (14 atoms, 180 k-points): from 12 s (1 step) to 29 s (6 steps) on 16 vCPUs (AMD EPYC), summing to 2.5 min.", "r²SCAN single point with band energies, 3 runs (14 atoms, 48 k-points, bands at 58 k-points): 7 to 8 s each on 16 vCPUs (AMD EPYC), summing to 22 s.", "Together these used 46 vCPU-minutes."]}}